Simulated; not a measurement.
{"formula": "BaCaSi", "space_group": "Pnma", "property": "surface energy and band edges", "of": {"face": "(0 0 1)", "termination": "Ba, with Si at 0.64 Å beneath it as cut"}, "method": {"name": "r²SCAN on a slab, with HSE06 for the band edges that are marked so", "program": "dft", "known_error": "In our tests on ten faces, ionisation energies were on average 0.4 eV off in HSE06 and 0.8 in r²SCAN, and up to 1.1 and 1.7 too low (MgO), and seven faces' affinities 0.3 and 0.4 eV off on average, and up to 0.9 and 1.2; the surface energy is untested."}, "notes": ["The cut breaks 9.2 Ba–Si (3.60 Å) and 4.6 Ca–Si (3.14 Å) bonds per nm², besides 13.8 Ba–Ca (3.69 to 3.77 Å) contacts, for the two new faces together.", "The slab is bare and stoichiometric. A learned potential (PET-OMat) chose its cut and starting positions, from which r²SCAN relaxed it, with its middle held. A reconstruction may have been missed."], "caution": "The crystal's structure or ground state is in some doubt; see the notes after the results.", "structure": {"cell": {"a": 8.571, "b": 5.077, "c": 9.121}, "sites": [["Ba", "4c", 0.0272, 0.25, 0.1768], ["Ca", "4c", 0.1418, 0.25, 0.5755], ["Si", "4c", 0.2825, 0.25, 0.893]], "relaxed_in": "r²SCAN", "starting_structure": "a calculated one from the Materials Project", "slab": {"atoms": 36, "thickness_A": 27.4, "surface_cell": {"a": 5.08, "b": 8.57, "gamma": 90.0}}}, "values": {"surface_energy_J_per_m2": 0.62, "ionisation_energy_eV": 2.15, "electron_affinity_eV": 1.71, "ionisation_energy_hse06_eV": 2.3, "electron_affinity_hse06_eV": 1.64, "gap_at_face_eV": 0.44, "tensile_surface_stress_averaged_over_directions_N_per_m": 0.7, "outer_atoms_move_out_from_slab_middle_A": {"Ba": 0.17}}, "ground_state": {"method": "r²SCAN", "program": "dft", "energy_above_hull_meV_per_atom": 0, "magnetic_order": "none"}, "notes_on_the_results": {"notes": ["The remaining notes are on the crystal's structure and ground state.", "In r²SCAN, a gap as narrow as this crystal's is often half the real one, or less."]}, "run_times": {"this_property": ["The learned potential PET-OMat, first guess at the structure, which DFT may not use (12 atoms): 14 s on 4 vCPUs (AMD EPYC).", "The learned potential PET-OMat, screening and relaxations of candidate slabs, 3 runs (at most 128 atoms): from 28 s (1 face) to 5.2 min (14 faces) on 16 vCPUs (AMD EPYC), summing to 6.2 min.", "r²SCAN relaxation in a fixed cell, 6 runs (cell with vacuum): from 22 s (24 atoms, 15 k-points, 5 steps) to 36 s (36 atoms, 15 k-points, 4 steps) on 16 vCPUs (AMD EPYC), summing to 2.8 min.", "r²SCAN single point, 6 runs (cell with vacuum): from 16 s (24 atoms, 18 k-points) to 34 s (36 atoms, 24 k-points) on 16 vCPUs (AMD EPYC), summing to 2.5 min.", "r²SCAN single point, 6 runs: from 17 s (12 atoms, 108 k-points) to 27 s (24 atoms, 8 k-points, cell with vacuum) on 4 vCPUs (AMD EPYC), summing to 2.2 min.", "r²SCAN single point with band energies, 3 runs (36 atoms, cell with vacuum): from 39 s (18 k-points, bands at 18 k-points) to 84 s (24 k-points, bands at 22 k-points) on 16 vCPUs (AMD EPYC), summing to 2.9 min.", "r²SCAN single point with band energies, 2 runs (12 atoms, 54 k-points, bands at 1 k-point): 11 s each on 4 vCPUs (AMD EPYC).", "HSE06 single point with band energies (12 atoms, 54 k-points, bands at 1 k-point): 30 s on 32 vCPUs (Intel Xeon).", "HSE06 single point, 3 runs (24 atoms, 8 k-points, cell with vacuum): 7.2 to 9.4 min each on 16 vCPUs (AMD EPYC), summing to 26 min.", "Together these used 11 vCPU-hours.", "These runs were for 3 cuts of its faces together."]}}